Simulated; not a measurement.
{"property": "hyperfine couplings of a paramagnetic defect, as ESR and ENDOR would see them", "host": "Hf₀.₅Zr₀.₅O₂ in hafnia's polar orthorhombic form, with Hf and Zr in alternate (001) planes", "formula": "HfZrO4", "defect": "N on a site of O next to Si on a site of Hf", "symbol": "N_O–Si_Hf", "charge": 2, "spin_S": "1/2", "lies_on": "site 3 of O's 4 kinds (2 Hf and 2 Zr at a mean 2.19 Å in the crystal)", "method": "Every coupling is calculated by DFT, and not measured, in the plane-wave PAW program VASP 6.6.1 (a patched build), with the tensors as in Szász, Hornos, Marsman and Gali (Phys. Rev. B 88, 075202). Each is under its method's name: the screened hybrid HSE06; DD-PBE0, an unscreened hybrid with a share of 1/ε∞ = 0.205 of exact exchange (with ε∞ from r²SCAN in our DFT code); the meta-GGA r²SCAN; or the GGA PBEsol. With less exact exchange a trapped carrier tends to spread further. The cell has 144 sites, on r²SCAN's lattice from our DFT code, with the Γ point alone, a cutoff of 400 eV and the PAW files Hf_sv, N, O, Si_GW and Zr_sv_GW. The starting structure and the spin came from an earlier search over sites, shapes and spins, in r²SCAN and HSE06 in our DFT code. HSE06 relaxed it at that spin, aiming at forces under 0.05 eV/Å. Each method was then made self-consistent at that one structure and spin, from HSE06's orbitals. The contact term includes VASP's perturbative term for the core's polarisation at N and O, which VASP finds with a GGA's potential in every method. It leaves out the frozen core's polarisation at Hf, Si and Zr. No quadrupole coupling is given for Hf, as the field gradient there depends too much on the PAW file or on spin–orbit coupling. The calculation is scalar-relativistic, with no spin–orbit coupling, and so has no g shift and no orbital term. It has no vibrations either. Nuclear spins, moments and abundances are from EasySpin's table, after Stone (IAEA INDC(NDS)-0658 and 0650).", "lab_check": "For nuclei other than transition-metal guests' own, the method passed its check against 73 measured couplings of 45 centres: HSE06's median error in a coupling's size was 7%, with 65 within 30%. DD-PBE0's was 7%, r²SCAN's 10% and PBEsol's 19%. HSE06's median error in 16 measured quadrupole couplings' sizes was 8%, and 58 of 71 centres had the point group of their source's model. Signs weren't checked, and many of the measured values were read from abstracts or from others' tables. Another 8 measured centres have no finished calculation.", "known_error": "In tests in HSE06 on a few centres, the largest coupling of the atom with the most spin changed by up to 7% in a cell twice as large (5 centres, in SiC, AlN, Si₃N₄ and HfO₂), by up to 3% with a higher cutoff and finer grids (9 centres), and by under 1% when relaxed further (10). In the first two of those tests, weaker couplings changed by up to 11% and 6%. All of those were at the Γ point. For five more centres in smaller cells of InGaZnO₄, In₂O₃ and ZnO, three of them at a mean-value point, the higher cutoff and finer grids changed none by over 4%. In narrower gaps the spin reaches further, and the errors are larger: for Se⁺ in Si, in PBEsol, 512 sites on a mesh changed the nearest Si's coupling by about 20%, and a weaker one by over a factor of two. Each PAW file was tested on a few small radicals or free ions, against all-electron X2C in PySCF in the same functional, with the coupling's operator by our own code. Each isotope below has VASP's error in a for the worst test with s-like spin, and for the worst with pure p or d spin, whose a comes from polarisation alone, where there was such a test. Those errors are percentages of the all-electron HSE06 value, and a positive one lies on the side away from zero. With p or d spin, much of r²SCAN's and PBEsol's difference from HSE06 in a is this error in the core's treatment, so b and the atoms' spins compare the functionals more fairly. The field gradients weren't tested in that way. Quadrupole couplings of B, Zn, Ga, Ge and In may be somewhat off. Searching 61 defects again, with three times the random moves, found a lower state at 7 of their 183 stable charges (4%).", "definitions": "Couplings are for H = S·A·I, with the state's whole spin S, and include the sign of the isotope's magnetic moment. The isotropic part a is the contact term. The axial part b is half of the dipolar principal value of largest size, so an axial tensor has a + 2b along its axis and a − b across it. At g = 2, 28.0 MHz splits a line by 1 mT. Vzz is the electric field gradient's principal value of largest size, and η is |Vxx − Vyy|/|Vzz|. In the methods other than HSE06, b and Vzz are from the principal values whose axes lie nearest to HSE06's. An atom's spin is the net spin, in electrons, of all the space that is nearer to it than to any other atom, so a vacancy's is shared among its neighbours. The parts by angular momentum are those within its PAW sphere, which misses much of a diffuse orbital and can take in some of a neighbour's. Places are in Å from the defect's middle. They and the axes are in the Cartesian frame of the primitive cell below. A small v is a vacancy.", "notes": ["A small a of Zr is rough, and wasn't used in finding the point group. The couplings were calculated with VASP's fine grid doubled. "], "structure_in_HSE06": {"in_words": "One Si lies 0.65 Å from a 7-fold site of Hf, with 3 O at 1.64 to 1.66 Å and 1 N at 1.81 Å. One N lies between the sites, with 1 O at 1.36 Å, 1 Si at 1.81 Å and 1 Zr at 2.39 Å. A 4-fold site of O is empty, 2.78 Å from the Si and 1.32 Å from the N. Those two atoms are 1.81 Å apart.", "atoms_as_element_x_y_z_spin": ["Si -0.89 -0.74 0.95 0.00", "N 0.39 -0.24 -0.23 0.69", "O 1.22 -1.30 -0.26 0.20", "O -1.47 -1.96 0.01 0.02", "O -0.06 -1.40 2.23 0.00", "O -1.84 0.43 1.63 0.00", "Zr -1.01 2.03 -2.06 0.00", "Zr 1.83 -0.39 -2.12 -0.01", "O 0.69 1.03 -3.14 0.00", "Hf 2.18 2.05 0.67 0.00", "O 2.98 0.70 -0.74 0.00", "O 0.80 1.09 1.87 0.06", "O 1.13 3.50 -0.26 0.00", "O -2.66 -2.10 2.38 0.00", "O -2.24 0.75 -0.86 0.01", "O 0.03 -1.41 -2.78 0.01", "O -1.44 2.98 -0.21 0.00"]}, "spin_on_all_atoms_by_element": {"HSE06": {"Hf": 0.0, "N": 0.69, "O": 0.31, "Si": 0.0, "Zr": -0.01}, "DD-PBE0": {"Hf": 0.0, "N": 0.68, "O": 0.32, "Si": 0.0, "Zr": 0.0}, "r²SCAN": {"Hf": 0.0, "N": 0.68, "O": 0.32, "Si": 0.0, "Zr": 0.0}, "PBEsol": {"Hf": 0.01, "N": 0.62, "O": 0.37, "Si": 0.0, "Zr": 0.0}}, "isotopes": {"¹⁴N": {"I": "1", "γ/2π_MHz/T": 3.078, "Q_barn": 0.02044, "natural_abundance_percent": 99.632, "tests_on_radicals": {"with s-like spin": {"all_electron_a_in_HSE06_MHz": 127, "VASP's_error_percent": {"HSE06": 2, "r²SCAN": 13, "PBEsol": 5}}, "with pure p spin": {"all_electron_a_in_HSE06_MHz": 26.2, "VASP's_error_percent": {"HSE06": 6, "r²SCAN": 67, "PBEsol": 22}}, "VASP's_error_in_b_in_HSE06_percent": 3}}, "²⁹Si": {"I": "1/2", "γ/2π_MHz/T": -8.465, "natural_abundance_percent": 4.6832, "tests_on_radicals": {"with s-like spin": {"all_electron_a_in_HSE06_MHz": -416, "VASP's_error_percent": {"HSE06": 1, "r²SCAN": -5, "PBEsol": 2}}, "with pure p spin": {"all_electron_a_in_HSE06_MHz": -145, "VASP's_error_percent": {"HSE06": 3, "r²SCAN": -15, "PBEsol": 8}}, "VASP's_error_in_b_in_HSE06_percent": -1}}, "¹⁷O": {"I": "5/2", "γ/2π_MHz/T": -5.774, "Q_barn": -0.0256, "natural_abundance_percent": 0.038, "tests_on_radicals": {"with s-like spin": {"all_electron_a_in_HSE06_MHz": -275, "VASP's_error_percent": {"HSE06": 3, "r²SCAN": 15, "PBEsol": 6}}, "with pure p spin": {"all_electron_a_in_HSE06_MHz": -58.8, "VASP's_error_percent": {"HSE06": 5, "r²SCAN": 69, "PBEsol": 19}}, "VASP's_error_in_b_in_HSE06_percent": 2}}, "⁹¹Zr": {"I": "5/2", "γ/2π_MHz/T": -3.975, "Q_barn": -0.176, "natural_abundance_percent": 11.22, "tests_on_radicals": {"with pure d spin": {"all_electron_a_in_HSE06_MHz": 241, "VASP's_error_percent": {"HSE06": 16, "r²SCAN": 58}}, "with s-like spin": {"all_electron_a_in_HSE06_MHz": -255, "VASP's_error_percent": {"HSE06": -12, "r²SCAN": -9, "PBEsol": -10}}, "VASP's_error_in_b_in_HSE06_percent": 0}}, "¹⁷⁷Hf": {"I": "7/2", "γ/2π_MHz/T": 1.728, "Q_barn": 3.37, "natural_abundance_percent": 18.6, "tests_on_radicals": {"with pure d spin": "none", "with s-like spin": {"all_electron_a_in_HSE06_MHz": 511, "VASP's_error_percent": {"HSE06": 10, "r²SCAN": 10, "PBEsol": 12}}, "VASP's_error_in_b_in_HSE06_percent": -7}}}, "about_the_shells": "No symmetry was imposed on the runs. The approximate point group has those of the crystal's operations that keep the nearby atoms within 0.07 Å (0.2 Å in a flexible network, if its bonds match), and the main spins and their couplings within 15%, in HSE06 or on a mesh if one was run. Spins and tensors are averaged over it, since the supercell and its k-point often have less symmetry than the defect. Where they split like nuclei by more than that, the group found is too low. A shell is the nuclei of one element that lie about as far from the defect's middle and whose principal values match within about 5% of the largest, by symmetry or by chance. Its values are their mean, and its place, neighbours and axis are those of one of them. Only the defect's own atoms, those with the most spin and the most strongly coupled are given, and none that lies nearly as close to the defect's image in the next cell. The values are for one frozen structure, whose spin can be gathered on fewer atoms than ESR finds. A real centre that hops or tunnels between like distortions shows their average, and one on another of the host's sites may differ.", "approximate_point_group": "C1", "shells": [{"nucleus": "¹⁴N", "count": 1, "role": "the defect's own and the one with the most spin in HSE06", "place_Å": "0.39 -0.24 -0.23", "neighbours": "1 O at 1.36 Å, 1 Si at 1.81 Å and 1 Zr at 2.39 Å", "spin_on_each_atom": {"HSE06": 0.693, "DD-PBE0": 0.682, "r²SCAN": 0.68, "PBEsol": 0.618}, "spin_in_its_sphere_in_HSE06": {"s": 0.022, "p": 0.484}, "isotropic_a_MHz": {"HSE06": 36.2, "DD-PBE0": 33.5, "r²SCAN": 56.4, "PBEsol": 23.6}, "core's_part_of_a_in_HSE06_MHz": -38.3, "axial_b_MHz": {"HSE06": 38.3, "DD-PBE0": 37.8, "r²SCAN": 38.5, "PBEsol": 33.5}, "principal_values_in_HSE06_MHz": [113, -3.24, -0.93], "axis_of_b_in_HSE06": "0.58 0.47 0.66", "quadrupole_coupling_eQVzz/h_MHz": {"HSE06": 4.87, "DD-PBE0": 4.87, "r²SCAN": 4.98, "PBEsol": 4.82}, "η_in_HSE06": 0.92}, {"nucleus": "²⁹Si", "count": 1, "role": "the defect's own", "place_Å": "-0.89 -0.74 0.95", "from_the_nearest_atom_with_the_most_spin_Å": 1.81, "neighbours": "3 O at 1.64 to 1.66 Å and 1 N at 1.81 Å", "spin_on_each_atom": {"HSE06": -0.001, "DD-PBE0": -0.001, "r²SCAN": -0.003, "PBEsol": 0.001}, "spin_in_its_sphere_in_HSE06": {"s": -0.003, "p": -0.005, "d": 0.003}, "isotropic_a_MHz": {"HSE06": 27.0, "DD-PBE0": 25.7, "r²SCAN": 28.0, "PBEsol": 22.0}, "axial_b_MHz": {"HSE06": 0.71, "DD-PBE0": 0.69, "r²SCAN": 0.72, "PBEsol": 0.65}, "principal_values_in_HSE06_MHz": [28.4, 26.9, 25.7]}, {"nucleus": "¹⁷O", "count": 1, "place_Å": "1.22 -1.30 -0.26", "from_the_nearest_atom_with_the_most_spin_Å": 1.36, "neighbours": "1 N at 1.36 Å, 1 Zr at 2.15 Å and 1 Hf at 2.24 Å", "spin_on_each_atom": {"HSE06": 0.205, "DD-PBE0": 0.208, "r²SCAN": 0.202, "PBEsol": 0.218}, "spin_in_its_sphere_in_HSE06": {"s": 0.004, "p": 0.162}, "isotropic_a_MHz": {"HSE06": -23.4, "DD-PBE0": -21.1, "r²SCAN": -34.5, "PBEsol": -10.4}, "core's_part_of_a_in_HSE06_MHz": 29.8, "axial_b_MHz": {"HSE06": -37.3, "DD-PBE0": -37.4, "r²SCAN": -35.8, "PBEsol": -37.0}, "principal_values_in_HSE06_MHz": [-98.1, 15.6, 12.2], "axis_of_b_in_HSE06": "0.62 0.48 0.61", "quadrupole_coupling_eQVzz/h_MHz": {"HSE06": -11.4, "DD-PBE0": -11.3, "r²SCAN": -11.4, "PBEsol": -10.6}, "η_in_HSE06": 0.29}, {"nucleus": "¹⁷O", "count": 1, "place_Å": "0.80 1.09 1.87", "from_the_nearest_atom_with_the_most_spin_Å": 2.51, "neighbours": "1 Hf at 2.07 Å and 2 Zr at 2.11 to 2.18 Å", "spin_on_each_atom": {"HSE06": 0.057, "DD-PBE0": 0.059, "r²SCAN": 0.064, "PBEsol": 0.074}, "spin_in_its_sphere_in_HSE06": {"s": 0.003, "p": 0.049}, "isotropic_a_MHz": {"HSE06": -25.9, "DD-PBE0": -25.4, "r²SCAN": -29.2, "PBEsol": -23.5}, "core's_part_of_a_in_HSE06_MHz": 7.99, "axial_b_MHz": {"HSE06": -9.91, "DD-PBE0": -10.1, "r²SCAN": -10.9, "PBEsol": -11.7}, "principal_values_in_HSE06_MHz": [-45.7, -16.1, -16.0], "axis_of_b_in_HSE06": "0.23 0.50 0.83", "quadrupole_coupling_eQVzz/h_MHz": {"HSE06": 1.11, "DD-PBE0": 1.06, "r²SCAN": 1.02, "PBEsol": 0.83}, "η_in_HSE06": 0.67}, {"nucleus": "¹⁷O", "count": 1, "place_Å": "-1.47 -1.96 0.01", "from_the_nearest_atom_with_the_most_spin_Å": 2.54, "neighbours": "1 Si at 1.64 Å, 1 Hf at 2.16 Å and 1 Zr at 2.41 Å", "spin_on_each_atom": {"HSE06": 0.016, "DD-PBE0": 0.017, "r²SCAN": 0.018, "PBEsol": 0.019}, "spin_in_its_sphere_in_HSE06": {"s": 0.001, "p": 0.013}, "isotropic_a_MHz": {"HSE06": -4.79, "DD-PBE0": -4.68, "r²SCAN": -5.62, "PBEsol": -4.24}, "core's_part_of_a_in_HSE06_MHz": 2.15, "axial_b_MHz": {"HSE06": -3.02, "DD-PBE0": -3.06, "r²SCAN": -3.36, "PBEsol": -3.28}, "principal_values_in_HSE06_MHz": [-10.8, -1.91, -1.64], "axis_of_b_in_HSE06": "0.46 0.83 -0.33", "quadrupole_coupling_eQVzz/h_MHz": {"HSE06": -3.92, "DD-PBE0": -3.89, "r²SCAN": -3.73, "PBEsol": -3.6}, "η_in_HSE06": 0.56}, {"nucleus": "¹⁷O", "count": 1, "place_Å": "-2.24 0.75 -0.86", "from_the_nearest_atom_with_the_most_spin_Å": 2.87, "neighbours": "1 Hf at 2.05 Å and 2 Zr at 2.05 to 2.13 Å", "spin_on_each_atom": {"HSE06": 0.006, "DD-PBE0": 0.007, "r²SCAN": 0.007, "PBEsol": 0.008}, "spin_in_its_sphere_in_HSE06": {"p": 0.005}, "isotropic_a_MHz": {"HSE06": -3.22, "DD-PBE0": -3.22, "r²SCAN": -3.56, "PBEsol": -3.33}, "core's_part_of_a_in_HSE06_MHz": 0.75, "axial_b_MHz": {"HSE06": -1.25, "DD-PBE0": -1.27, "r²SCAN": -1.34, "PBEsol": -1.43}, "principal_values_in_HSE06_MHz": [-5.72, -1.98, -1.95], "axis_of_b_in_HSE06": "0.86 -0.49 0.13", "quadrupole_coupling_eQVzz/h_MHz": {"HSE06": 1.16, "DD-PBE0": 1.17, "r²SCAN": 1.22, "PBEsol": 1.2}, "η_in_HSE06": 0.88}, {"nucleus": "⁹¹Zr", "count": 1, "place_Å": "1.83 -0.39 -2.12", "from_the_nearest_atom_with_the_most_spin_Å": 2.39, "neighbours": "6 O at 2.00 to 2.17 Å and 1 N at 2.39 Å", "spin_on_each_atom": {"HSE06": -0.005, "DD-PBE0": -0.005, "r²SCAN": -0.005, "PBEsol": -0.003}, "spin_in_its_sphere_in_HSE06": {"s": -0.001, "d": -0.003}, "isotropic_a_MHz": {"HSE06": 4.8, "DD-PBE0": 4.59, "r²SCAN": 5.15, "PBEsol": 4.93}, "axial_b_MHz": {"HSE06": 0.31, "DD-PBE0": 0.3, "r²SCAN": 0.39, "PBEsol": 0.31}, "principal_values_in_HSE06_MHz": [5.41, 4.61, 4.37], "axis_of_b_in_HSE06": "0.85 -0.48 -0.22", "quadrupole_coupling_eQVzz/h_MHz": {"HSE06": 34.9, "DD-PBE0": 34.8, "r²SCAN": 34.1, "PBEsol": 34.0}, "η_in_HSE06": 0.8}, {"nucleus": "¹⁷⁷Hf", "count": 1, "place_Å": "2.14 -3.16 0.58", "from_the_nearest_atom_with_the_most_spin_Å": 3.5, "neighbours": "7 O at 2.09 to 2.24 Å", "spin_on_each_atom": {"HSE06": 0.002, "DD-PBE0": 0.002, "r²SCAN": 0.002, "PBEsol": 0.004}, "spin_in_its_sphere_in_HSE06": {"d": 0.001}, "isotropic_a_MHz": {"HSE06": -4.73, "DD-PBE0": -4.62, "r²SCAN": -5.12, "PBEsol": -4.44}, "axial_b_MHz": {"HSE06": -0.34, "DD-PBE0": -0.33, "r²SCAN": -0.32, "PBEsol": -0.3}, "principal_values_in_HSE06_MHz": [-5.41, -4.58, -4.22], "axis_of_b_in_HSE06": "-0.57 0.66 -0.50"}], "agreement_between_methods": {"about": "Each is against HSE06. The overlap is 1 − Σ|s − s′|/Σ(|s| + |s′|) over all atoms, and is 1 where their spins are the same. The counts and the mean are over the shells above that have a principal value of 5 MHz or more in HSE06, and the mean is of the changes' sizes, in the principal value whose axis lies nearest to that of HSE06's largest. DD-PBE0 has nearly HSE06's share of exact exchange in this host, so their agreement is little test.", "DD-PBE0": {"overlap_of_the_atoms'_spins": 0.99, "shells_with_the_same_sign_of_a": "8 of 8", "same_strongest_shell": true, "mean_change_in_the_largest_principal_value_percent": 2}, "r²SCAN": {"overlap_of_the_atoms'_spins": 0.98, "shells_with_the_same_sign_of_a": "8 of 8", "same_strongest_shell": true, "mean_change_in_the_largest_principal_value_percent": 10}, "PBEsol": {"overlap_of_the_atoms'_spins": 0.93, "shells_with_the_same_sign_of_a": "8 of 8", "same_strongest_shell": true, "mean_change_in_the_largest_principal_value_percent": 9}}, "host_crystal": {"space_group": "Pc", "primitive_cell_Å": ["0.0000 5.0511 0.0000", "-0.0077 0.0000 5.0781", "5.2654 0.0000 -0.0080"], "supercell_matrix": [[-2, 1, -1], [1, -2, -1], [-1, -2, 1]], "nearest_image_Å": 12.5}, "run_times": ["a rough start in PBEsol or PBEsol+U, an HSE06 relaxation, and the couplings in HSE06 and then in the three other methods, in VASP (144 atoms): 15,990 s on 16 vCPUs (AMD EPYC)."]}